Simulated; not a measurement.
{"formula": "Zr2CoP", "space_group": "Amm2", "property": "electric field gradients and quadrupole couplings", "method": {"name": "r²SCAN", "program": "dft", "known_error": "In our tests on 74 crystals, none a known magnet or with a U, 83 quadrupole couplings lay typically 10% from the measured ones, but small ones can be far off, and in four salts with nearly degenerate d orbitals Fe's Mössbauer splittings were mostly 1.6 to 3 times too large."}, "notes": ["The gradients are for atoms at rest. Vzz is the tensor's principal value of largest size. A coupling is the size of eQVzz/h, for the isotope's tabulated quadrupole moment Q (Stone, IAEA, INDC(NDS)-0833, 2021). A site's number counts its element's sites in the structure's order.", "The gradients are those of the magnetic state, whose order, uneven filling of the orbitals or slight distortion can give a site a gradient or an asymmetry that the structure's symmetry forbids. Where it makes a site's atoms differ, the largest is given. An NQR line leaves out the hyperfine field of that order, which would split it.", "The remaining notes are on the crystal's structure and ground state.", "r²SCAN puts the magnetic metals Cr, Fe and Co too low in energy beside many of their compounds, so one that has been made can seem unstable, most of all where that element is among its competing phases.", "A non-collinear magnetic order, of which none was calculated, may be lower.", "r²SCAN can give a metal moments that are too large, or that the real one lacks, and can choose the wrong order."], "caution": "Some of these results are doubtful; see the notes after them.", "structure": {"cell": {"a": 3.704, "b": 3.681, "c": 9.858}, "sites": [["Zr", "2a", 0, 0, 0], ["Zr", "2b", 0.5, 0, 0.2866], ["Co", "2a", 0, 0, 0.7252], ["P", "2b", 0.5, 0, 0.5727]], "relaxed_in": "r²SCAN", "starting_structure": "a calculated one from the Alexandria database"}, "values": {"sites": {"Zr1": {"Vzz_1e21_V_per_m2": -8.82, "asymmetry": 0.16, "isotope": "91Zr", "quadrupole_coupling_size_MHz": 37.5, "highest_NQR_line_MHz": 11.2}, "Zr2": {"Vzz_1e21_V_per_m2": 6.85, "asymmetry": 0.69, "isotope": "91Zr", "quadrupole_coupling_size_MHz": 29.2, "highest_NQR_line_MHz": 8.12}, "Co": {"Vzz_1e21_V_per_m2": 1.12, "asymmetry": 0.63, "Vzz_axis": "along a", "isotope": "59Co", "quadrupole_coupling_size_MHz": 11.4, "highest_NQR_line_MHz": 2.34}, "P": {"Vzz_1e21_V_per_m2": -1.16, "asymmetry": 0.64}}}, "ground_state": {"method": "r²SCAN", "program": "dft", "energy_above_hull_meV_per_atom": 22, "magnetic_order": "antiferromagnetic"}, "notes_on_the_results": {"notes": ["By Löwdin's projections, Co's d orbitals hold 7.81 electrons, and dxy + dx²−y² − (dxz + dyz)/2 − dz² is +0.01, with z along the axis of Vzz. These counts move charge from anions to cations, so they compare only between sites with like neighbours, and to about 0.03 electron. A positive imbalance makes Vzz more positive, but uneven p orbitals, which aren't counted, often outweigh it.", "At Zr1, Zr2 and P, a coarser mesh of k-points may change the gradient by up to a quarter, or by 0.04 × 10²¹ V/m² where it is small.", "The remaining notes are on the crystal's structure and ground state.", "Another structure of this formula, one from the Materials Project in space group P2_1/m, lies 11 meV per atom below the crystal.", "Against the structure on which the magnetic orders were first compared, the lowest one's relaxation strains the crystal by up to 1.2% and shifts atoms by up to 0.05 Å."]}, "run_times": {"this_property": ["r²SCAN single point with electric field gradients, 2 runs (8 atoms, spin-polarised): 2.0 min (1,485 k-points) and 3.8 min (3,179 k-points) on 16 vCPUs (Intel Xeon).", "r²SCAN single point (8 atoms, 1,600 k-points, spin-polarised): 87 s on 16 vCPUs (Intel Xeon).", "Together these used 1.9 vCPU-hours."]}}